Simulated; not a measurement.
{"formula": "Cu2Au6Al", "space_group": "C2/m", "property": "relaxed structure and formation energy", "method": {"name": "r²SCAN", "program": "our DFT code", "known_error": "On alloys and other crystals with few anions or none in our tests, it missed measured formation enthalpies by 0.05 eV per atom and volumes by 1.5% on average. Its competing phases and elements may have used any of our builds. Put on one zero, their energies agreed within 0.13 meV per atom in nine of ten, but about one magnetic run in fifty ended in another state."}, "notes": ["A learned potential took the relaxation's first steps, and DFT finished it. No distortion of lower symmetry was looked for, except any that an order of spins or orbitals brings, so the crystal may be unstable against one.", "The values with spin–orbit coupling rest on a further run, with no atom moved. All the others leave it out. In our tests on six compounds, our DFT code and VASP differed by 0.01 eV per atom on average in the coupling's effect on the formation energy.", "The hull is built from a list of measured and predicted phases of these elements, in the same method. Most of those were relaxed by a learned potential and then loosely by DFT, which in a few left the potential's cell as it was.", "In our tests the cohesive energies of 22 transition metals missed by 0.4 eV per atom on average, and a compound carries its elements' errors in proportion.", "The states at the Fermi level are averaged over about 0.1 eV.", "A label such as Au1 counts that element's sites, in the structure's order.", "The formation energy is relative to fcc Cu, fcc Au and fcc Al."], "structure": {"cell": {"a": 8.63, "b": 4.1, "c": 8.35, "beta": 104.15}, "sites": [["Cu", "4i", 0.3236, 0, 0.7681], ["Au", "4i", 0.0027, 0, 0.3123], ["Au", "4i", 0.3347, 0, 0.4422], ["Au", "4i", 0.3432, 0, 0.0937], ["Al", "2a", 0, 0, 0]], "relaxed_in": "r²SCAN", "before_relaxation": {"source": "a calculated one from the Alexandria database", "space_group": "C2/m", "cell": {"a": 8.59, "b": 4.211, "c": 8.375, "beta": 101.57}, "sites": [["Cu", "4i", 0.3244, 0, 0.7673], ["Au", "4i", 0.0022, 0, 0.3121], ["Au", "4i", 0.3343, 0, 0.4418], ["Au", "4i", 0.3428, 0, 0.0933], ["Al", "2a", 0, 0, 0]]}}, "values": {"formation_energy_eV_per_atom": -0.128, "energy_above_hull_meV_per_atom": 23, "cohesive_energy_eV_per_atom": 3.67, "band_gap_eV": 0.0, "states_at_fermi_level_per_eV_per_atom": 0.27, "unenhanced_sommerfeld_coefficient_mJ_per_K2_per_mol_of_atoms": 0.64, "density_g_per_cm3": 15.49, "volume_Å3_per_atom": 15.92, "magnetic_order": "none", "formation_energy_with_spin_orbit_eV_per_atom": -0.14, "band_gap_with_spin_orbit_eV": 0.0, "states_at_fermi_level_with_spin_orbit_per_eV_per_atom": 0.28, "dimensions_of_bonding": 3, "is_polar": false, "nearest_neighbours_Å": {"Au–Al": 2.6, "Cu–Au": 2.68}, "neighbours": {"Cu": "10 Au at 2.68 to 2.90 Å and 2 Al at 2.97 Å [cuboctahedron]", "Au1": "1 Al at 2.60 Å, 3 Cu (2 at 2.72 and 1 at 2.73 Å) and 8 Au at 2.80 to 3.15 Å [cuboctahedron]", "Au2": "3 Cu (1 at 2.75 and 2 at 2.82 Å) and 9 Au at 2.78 to 2.99 Å [cuboctahedron]", "Au3": "3 Al (2 at 2.68 and 1 at 2.87 Å), 4 Cu (1 at 2.68, 1 at 2.82 and 2 at 2.90 Å) and 5 Au (2 at 2.83, 2 at 2.86 and 1 at 2.93 Å) [cuboctahedron]", "Al": "8 Au (2 at 2.60, 4 at 2.68 and 2 at 2.87 Å) and 4 Cu at 2.97 Å [cuboctahedron]"}, "lowest_mixture_of_other_formulas": [{"formula": "CuAu6Al", "space_group": "I4/mmm", "share_of_atoms": 0.593, "formation_energy_eV_per_atom": -0.153, "structure_is_by_analogy": true}, {"formula": "CuAu", "space_group": "P4/mmm", "share_of_atoms": 0.222, "formation_energy_eV_per_atom": -0.055, "structure_is_from": "the Materials Project"}, {"formula": "CuAu3Al", "space_group": "Cmcm", "share_of_atoms": 0.185, "formation_energy_eV_per_atom": -0.223, "structure_is_from": "Alexandria"}], "energy_above_that_mixture_meV_per_atom": 17}, "notes_on_the_results": {"notes": ["The crystal lies 23 meV per atom above another structure of this formula, one built by analogy with a form of Pd₆Cu₂Al, in space group Fmmm. That structure has a formation energy of −0.151 eV per atom and 15.8 Å³ per atom, and is listed with 9 atoms in its primitive cell. On its own mesh of k-points, that structure's gap is zero in r²SCAN.", "No lower state came from starting with parallel spins."]}, "run_times": {"relaxation_and_ground_state": ["The learned potential PET-MAD, first guess at the structure, which DFT may not use (9 atoms): 13 s on 4 vCPUs (Intel Xeon).", "Our DFT code, r²SCAN single point, 2 runs (9 atoms): 10 s (72 k-points, spin-polarised) and 12 s (240 k-points, light settings) on 4 vCPUs.", "Our DFT code, r²SCAN single point, 3 runs (9 atoms): from 10 s to 11 s (both of those: 240 k-points, spin-polarised, light settings) on 16 vCPUs (Intel Xeon), summing to 31 s.", "Our DFT code, r²SCAN relaxation, 2 runs (9 atoms): 16 s (288 k-points, 7 steps) and 32 s (576 k-points, 6 steps) on 16 vCPUs (Intel Xeon).", "Our DFT code, r²SCAN single point with band energies (9 atoms, 300 k-points, bands at 414 k-points): 30 s on 16 vCPUs (Intel Xeon).", "Our DFT code, r²SCAN single point with density of states (9 atoms, 144 k-points, 1,152-point k-mesh for the density of states): 22 s on 16 vCPUs (Intel Xeon).", "Our DFT code, r²SCAN+SOC single point with density of states (9 atoms, 144 k-points, 1,152-point k-mesh for the density of states): 40 s on 16 vCPUs (Intel Xeon).", "Together these used 48 vCPU-minutes."]}}